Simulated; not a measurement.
{"formula": "MgSO4", "space_group": "I-4", "property": "relaxed structure and formation energy", "method": {"name": "r²SCAN", "program": "dft", "known_error": "On oxides and halides in our tests, it missed measured formation enthalpies by 0.07 eV per atom and volumes by 1% on average. Its competing phases and elements may have used any of our builds. Put on one zero, their energies agreed within 0.13 meV per atom in nine of ten, but about one magnetic run in fifty ended in another state."}, "notes": ["The hull is built from a list of measured and predicted phases of these elements, in the same method. Most of those were relaxed by a learned potential and then loosely by DFT, which in a few left the potential's cell as it was.", "The formation energy is relative to hcp Mg, orthorhombic S₈ and O₂ molecules.", "The gap in r²SCAN is typically 20 to 30% too narrow, by our tests."], "structure": {"cell": {"a": 5.188, "c": 7.592}, "sites": [["Mg", "2a", 0, 0, 0], ["S", "2c", 0, 0.5, 0.25], ["O", "8g", 0.1072, 0.2931, 0.1392]], "relaxed_in": "r²SCAN", "before_relaxation": {"source": "a calculated one from the Open Quantum Materials Database", "space_group": "I-4", "cell": {"a": 4.593, "c": 7.53}, "sites": [["Mg", "2a", 0, 0, 0], ["S", "2c", 0, 0.5, 0.25], ["O", "8g", 0.18, 0.3047, 0.138]]}}, "values": {"formation_energy_eV_per_atom": -2.06, "energy_above_hull_meV_per_atom": 63, "cohesive_energy_eV_per_atom": 4.73, "band_gap_eV": 6.38, "gap_is_direct": true, "least_direct_gap_eV": 6.38, "density_g_per_cm3": 1.96, "volume_Å3_per_atom": 17.03, "magnetic_order": "none", "dimensions_of_bonding": 3, "is_polar": false, "nearest_neighbours_Å": {"S–O": 1.47, "Mg–O": 1.93}, "neighbours": {"Mg": "4 O at 1.93 Å [MgO₄ tetrahedron, angles 107 to 114°]", "S": "4 O at 1.47 Å", "O": "1 S at 1.47 Å and 1 Mg at 1.93 Å"}, "lowest_mixture_of_other_formulas": [{"formula": "Mg3O(SO4)2", "space_group": "P2_1/m", "share_of_atoms": 0.583, "formation_energy_eV_per_atom": -2.224, "structure_is_by_analogy": true}, {"formula": "MgS2O7", "space_group": "P-1", "share_of_atoms": 0.417, "formation_energy_eV_per_atom": -1.793, "structure_is_from": "the Materials Project"}], "energy_above_that_mixture_meV_per_atom": -16}, "measured": ["Measured on MgSO4 (phase not stated): cohesive energy 2708.1 kJ/mol (enthalpy of atomisation at 298 K).", "Measured on MgSO4 (phase not stated): cohesive energy 2708.1 kJ/mol (298 K).", "Measured on MgSO4 (orthorhombic): density 2.908 g/cm³ (calculated crystallographic density).", "Measured on MgSO4 (orthorhombic, Cmcm): density 2.96 g/cm³.", "Measured on MgSO4 (orthorhombic): formation enthalpy -1284.9 kJ/mol (298 K).", "Measured on MgSO4 (phase not stated): formation enthalpy -1278 kJ/mol, or -2.208 eV/atom (298 K).", "Measured on MgSO4 (Pnma): volume 11.35 Å³/atom (293 K, diffraction).", "Measured on MgSO4 (Pnma): volume 11.35 Å³/atom (diffraction)."], "notes_on_the_results": {"notes": ["DFT reaches this structure both by itself and after a learned potential has taken the relaxation's first steps. No distortion of lower symmetry was looked for, except any that an order of spins or orbitals brings, so the crystal may be unstable against one.", "Through its 4 O, Mg shares corners with 4 S. Through its 4 O, S shares corners with 4 Mg.", "The crystal lies 63 meV per atom above another structure of this formula, a measured one (COD 2300128) in space group Cmcm. That structure has a formation energy of −2.123 eV per atom and 11.0 Å³ per atom, and is listed with 12 atoms in its primitive cell. On its own mesh of k-points, that structure's gap is 6.6 eV in r²SCAN.", "The relaxed crystal is itself among the listed phases, one built by analogy with a form of BeSO₄.", "No moments survive from a start with parallel spins.", "The band gap is direct, at Γ."]}, "run_times": {"relaxation_and_ground_state": ["The learned potential PET-MAD, first guess at the structure, which DFT may not use (6 atoms): 11 s on 4 vCPUs (Intel Xeon).", "r²SCAN single point, 3 runs (6 atoms): from 8 s (7×7×7 k-mesh) to 11 s (5×5×5 k-mesh, spin-polarised) on 4 vCPUs (Intel Xeon), summing to 28 s.", "r²SCAN relaxation, 3 runs (6 atoms): from 6 s (4×4×4 k-mesh, 2 steps) to 19 s (5×5×5 k-mesh, 7 steps) on 4 vCPUs (Intel Xeon), summing to 41 s.", "r²SCAN single point with band energies, 2 runs (6 atoms, 108 k-points): 10 s (bands at 78 k-points) and 10 s (bands at 3 k-points) on 4 vCPUs (Intel Xeon).", "Together these used 6.7 vCPU-minutes."]}}